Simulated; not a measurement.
{"formula": "Sc4Rh2AuIn", "space_group": "R-3m", "property": "Bader charges", "method": {"name": "r²SCAN, with Bader's analysis of the density", "program": "our DFT code", "known_error": "In our tests on over 100 crystals, our DFT code's and VASP's mean charges of an element differed by 0.01 e in the median, and by about 0.3 e at most, in perchlorates, where our DFT code's match a calculation with all the electrons."}, "notes": ["A Bader charge is not an oxidation state: in a salt it's usually smaller, and in an alloy it also counts how the atoms share the space.", "Our own script averages the atoms' charges, and gives any maximum of the density on a bond between two like atoms of a non-metal or metalloid to those atoms.", "Electrons between the atoms, as in an electride, count as an atom's unless the density has a maximum there.", "The values leave out spin–orbit coupling."], "values": {"mean_charges_e": {"Sc": 1.57, "Rh": -1.78, "Au": -1.77, "In": -0.96}, "mean_basin_volumes_Å3": {"Sc": 11.0, "Rh": 26.6, "Au": 27.2, "In": 25.2}}, "structure": {"cell": {"a": 4.731, "c": 23.148}, "sites": [["Sc", "6c", 0, 0, 0.121], ["Sc", "6c", 0, 0, 0.3714], ["Rh", "6c", 0, 0, 0.2456], ["Au", "3a", 0, 0, 0], ["In", "3b", 0, 0, 0.5]], "relaxed_in": "r²SCAN", "starting_structure": "a calculated one from the Alexandria database"}, "ground_state": {"method": "r²SCAN", "program": "our DFT code", "energy_above_hull_meV_per_atom": 101, "magnetic_order": "none"}, "run_times": {"this_property": ["Our DFT code, r²SCAN single point with Bader charges (8 atoms, 784 k-points): 38 s on 4 vCPUs (Intel Xeon)."]}}